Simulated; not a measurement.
{"fragment": "AlHCl2", "formula": "AlHCl2", "face": "Ru(0001)", "about": "Part of a network of reactions for the thermal atomic layer deposition of Ru on itself. The slab was cut from the crystal at rev-vdW-DF2's lattice (a = 2.711, c = 4.276 Å), and is 6.4 Å thick, with its lowest 50% of atoms held. In rev-vdW-DF2's tests of this slab with Cl, CO and an adatom, a finer k-mesh than the energies' moved an energy of adsorption by up to 0.01 eV (0.5%), a wider cell (where the site was the same) by 0.01 eV (0.6%), and more held layers by 0.07 eV (3.3%), where the percentages are of those energies' mean size.", "method": "Plane-wave PAW DFT. rev-vdW-DF2 made the structures and vibrations, from starts that learned potentials proposed, and r²SCAN+rVV10, optB88-vdW and RPBE are single points on those structures. optB88-vdW is close kin to rev-vdW-DF2, so their agreement shows little, and RPBE has no dispersion, so it binds large fragments too weakly. A star marks what is adsorbed. Each fragment is alone in its cell on a clean face, where a film that grows is crowded and rough. Energies are electronic, with no zero-point energy unless they say so. The slab is Ru64, with its lowest 32 atoms held, in a cell of 1.02 nm² by 22.5 Å, with a dipole correction. Its k-mesh is 2×2 shifted for structures and 3×3 shifted for energies, which are extrapolated from a Gaussian smearing of 0.2 eV. Each energy had a search for lower electronic states. rev-vdW-DF2's also tested for a magnet, and the other methods have spin only where it found one. Free molecules and solids were relaxed in rev-vdW-DF2 too, in cells and meshes of their own, and each method has one cutoff for them and the slab. Atoms count as bonded within 1.22 times the sum of their covalent radii plus 0.1 Å, and hollows of different stacking aren't told apart. Wavenumbers are with the slab held still, so by the reduced mass the stretch of a bond to one of its atoms is too low, by up to about half where that atom is much the lighter.", "search": "The learned potential PET-MAD relaxed 112 starts, which were made by docking it at random sites. It then tried 64 changes to the lowest. Another learned potential relaxed 144 more starts. DFT relaxed 2 of the proposed structures.", "known_errors": ["Against 9 binding energies of H, O and small molecules on Ru, Rh and Ir, derived from measurements, the mean absolute error was 0.33 eV (29% of the mean size) in rev-vdW-DF2, 0.49 (43%) in r²SCAN+rVV10, 0.33 (29%) in optB88-vdW and 0.29 (25%) in RPBE. In rev-vdW-DF2, all of them were too strong. RPBE's error is mostly that of NH₃ and two alkanes, which it binds too weakly or not at all. In rev-vdW-DF2, 7 differences between them of over 0.2 eV (0.61 on average) were 25% off, and 100% had the right sign. So rev-vdW-DF2 missed our pass mark (0.2 eV and 25%, with differences under 50% off and 85% right in sign). Trends between faces are barely tested. No measured case had a halogen, a precursor or a large ligand, or was on Mo or a compound.", "In all 26 whole reactions that were checked against tabulated enthalpies (of metal halides, carbonyls and RuO₄), all four methods put the way from the gaseous precursor to the film too far uphill, by a mean 1.6 to 1.9 eV a molecule (47% to 57% of the mean size). Their spread doesn't show this error, and how it's shared among the steps is unknown.", "A random 75 early fragments were searched again, about three times as hard and from another seed. In rev-vdW-DF2 that found a state over 0.1 eV lower (3% of a mean formation energy) in 6 of them, by at most 0.8 eV. The larger ones among them had had about 50 to 65 starts on PET-MAD, where later ones have 112."], "first_starts_that_became_something_else_on_PET-MAD": {"AlHCl* + Cl*": 20, "AlH* + 2 Cl*": 3, "AlCl2* + H*": 1, "Al* + 2 Cl* + H*": 1, "others": 1}, "adsorption_energy_eV": {"reaction": "AlHCl2(g) → AlHCl2*", "rev-vdW-DF2": -2.93, "r²SCAN+rVV10": -3.36, "optB88-vdW": -2.85, "RPBE": -2.04, "range": "1.32 eV, 47% of their mean size (0.51 eV without RPBE)", "signs": "agree"}, "formation_energy_eV": {"reaction": "Al(solid) + 2 HCl(g) → AlHCl2* + 0.5 H2(g)", "rev-vdW-DF2": -4.6, "r²SCAN+rVV10": -5.03, "optB88-vdW": -4.76, "RPBE": -3.66, "range": "1.37 eV, 30% of their mean size (0.43 eV without RPBE)", "signs": "agree"}, "desorption": {"about": "Whole, by detailed balance with an ideal gas, assuming that every collision sticks with no barrier, on 15 sites a nm². It may react sooner. The adsorbate's atoms vibrate harmonically on a rigid slab, with imaginary modes and those under 50 cm⁻¹ raised to that, which understates the entropy of what is loosely bound.", "°C": [200, 300, 400], "rev-vdW-DF2_zero_point_change_on_adsorbing_eV": 0.02, "free_energy_of_adsorption_at_10_Pa_eV": {"rev-vdW-DF2": [-1.66, -1.41, -1.16], "r²SCAN+rVV10": [-2.09, -1.83, -1.59], "optB88-vdW": [-1.58, -1.33, -1.08], "RPBE": [-0.77, -0.51, -0.26]}, "log10_rate_constant_per_s": {"rev-vdW-DF2": [-13.8, -8.5, -4.9], "r²SCAN+rVV10": [-18.3, -12.3, -8.0], "optB88-vdW": [-12.9, -7.8, -4.2], "RPBE": [-4.2, -0.6, 1.9], "range": [14.1, 11.7, 9.9], "range_without_RPBE": [5.4, 4.5, 3.8]}}, "in_rev-vdW-DF2": {"bonded": "Al to 3 Ru; Cl to 1 Ru; H to 1 Ru", "bonds_to_the_slab_Å": {"Al1–Ru(s)": [2.53, 2.53, 2.97], "Cl3–Ru(s)": [2.48], "H4–Ru(s)": [1.69]}, "own_bonds_Å": {"Al1–Cl2": 2.11, "Al1–Cl3": 2.28, "Al1–H4": 1.9}, "bader_charge_e": 0.26, "bader_charges_e": {"Al1": 2.1, "Cl2": -0.79, "Cl3": -0.67, "H4": -0.38}, "work_function_eV": {"clean": 5.3, "with_it": 5.71}, "d_band_centre_of_the_bonded_atoms_when_clean_eV": -1.46, "largest_move_of_a_slab_atom_Å": 0.07, "wavenumbers_cm-1": "38 51 66 95 168 186 209 330 398 529 773 1697", "structure_Å": "Al1 0.00 0.00 2.11; Cl2 0.20 -1.02 3.95; Cl3 -0.07 2.24 2.52; H4 -1.84 -0.25 1.68; Ru(s) -1.44 -0.26 0.05; Ru(s) 1.38 -0.27 0.00; Ru(s) -0.03 2.13 0.04"}, "run_times": ["a search for a fragment's poses with the learned potential PET-MAD (68 atoms): 278 s on 16 vCPUs (AMD EPYC).", "relaxations with a learned potential, and not DFT (68 atoms): 17 s on one shared H100.", "rev-vdW-DF2 relaxation of a slab, 3 runs (64 to 68 atoms): 29 to 205 s each on 16 vCPUs (AMD EPYC, Intel Xeon).", "rev-vdW-DF2 single point on a slab, with a search for lower electronic states, 3 runs (64 to 68 atoms): 16 to 310 s each on 16 vCPUs (AMD EPYC).", "r²SCAN+rVV10 single point on a slab, with a search for lower electronic states, 2 runs (64 to 68 atoms): 130 to 167 s each on 16 vCPUs (AMD EPYC).", "optB88-vdW single point on a slab, with a search for lower electronic states, 2 runs (64 to 68 atoms): 32 to 63 s each on 16 vCPUs (AMD EPYC).", "RPBE single point on a slab, with a search for lower electronic states, 2 runs (64 to 68 atoms): 24 to 26 s each on 16 vCPUs (AMD EPYC).", "rev-vdW-DF2 force constants of an adsorbate by finite differences in the DFT code (68 atoms): 239 s on 16 vCPUs (AMD EPYC)."]}